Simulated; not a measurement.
{"formula": "Ba2Cu3VS6", "space_group": "C2/c", "property": "surface energy and band edges", "of": {"face": "(1 0 0)", "termination": "Ba, with 3 S at 0.70 Å beneath it as cut"}, "method": {"name": "r²SCAN on a slab, with HSE06 for the band edges that are marked so", "program": "dft", "known_error": "In our tests on ten faces, ionisation energies were on average 0.4 eV off in HSE06 and 0.8 in r²SCAN, and up to 1.1 and 1.7 too low (MgO), and seven faces' affinities 0.3 and 0.4 eV off on average, and up to 0.9 and 1.2; the surface energy is untested."}, "notes": ["The cut breaks 16.8 Ba–S (3.32 to 3.61 Å) bonds per nm², for the two new faces together.", "The slab is bare and stoichiometric. A learned potential (PET-OMat) chose its cut and starting positions, from which r²SCAN relaxed it, with its middle held. A reconstruction may have been missed.", "The remaining notes are on the crystal's structure and ground state.", "r²SCAN puts Cu's and Ag's filled d levels too high, so such a compound's gap is typically 0.6 to 1.1 eV too narrow, and can close."], "structure": {"cell": {"a": 15.148, "b": 8.961, "c": 10.634, "beta": 133.05}, "sites": [["Ba", "8f", 0.1819, 0.0334, 0.0571], ["Cu", "4e", 0, 0.6651, 0.25], ["Cu", "8f", 0.0103, 0.3348, 0.508], ["V", "4e", 0, 0.3609, 0.25], ["S", "8f", 0.1139, 0.5005, 0.9812], ["S", "8f", 0.1214, 0.1871, 0.7399], ["S", "8f", 0.1209, 0.2268, 0.2554]], "relaxed_in": "r²SCAN", "starting_structure": "a calculated one from the Materials Project", "slab": {"atoms": 72, "thickness_A": 16.6, "surface_cell": {"a": 8.96, "b": 10.63, "gamma": 90.0}}}, "values": {"surface_energy_J_per_m2": 0.26, "ionisation_energy_eV": 4.28, "electron_affinity_eV": 3.48, "ionisation_energy_hse06_eV": 4.78, "electron_affinity_hse06_eV": 3.23, "gap_at_face_eV": 0.8, "tensile_surface_stress_averaged_over_directions_N_per_m": -0.1, "outer_atoms_move_out_from_slab_middle_A": {"Ba": -0.68}}, "ground_state": {"method": "r²SCAN", "program": "dft", "energy_above_hull_meV_per_atom": 23, "magnetic_order": "none"}, "run_times": {"this_property": ["The learned potential PET-OMat, first guess at the structure, which DFT may not use (24 atoms): 12 s on 4 vCPUs (Intel Xeon).", "The learned potential PET-OMat, screening and relaxations of candidate slabs, 3 runs (at most 128 atoms): from 2.7 min (1 face) to 10 min (14 faces) on 16 vCPUs (AMD EPYC), summing to 16 min.", "r²SCAN relaxation in a fixed cell, 6 runs (9 k-points, cell with vacuum): from 44 s (48 atoms, 6 steps) to 1.7 min (72 atoms, 8 steps) on 16 vCPUs (AMD EPYC), summing to 6.7 min.", "r²SCAN single point, 12 runs: from 14 s (48 atoms, 4 k-points, cell with vacuum) to 76 s (72 atoms, 16 k-points, cell with vacuum) on 16 vCPUs (AMD EPYC), summing to 7.2 min.", "r²SCAN single point with band energies, 4 runs: from 12 s (24 atoms, 45 k-points, bands at 1 k-point) to 2.6 min (72 atoms, 16 k-points, bands at 20 k-points, cell with vacuum) on 16 vCPUs (AMD EPYC), summing to 6.9 min.", "r²SCAN single point with band energies (24 atoms, 3×3×3 k-mesh, bands at 1 k-point): 24 s on 4 vCPUs (AMD EPYC).", "HSE06 single point with band energies (24 atoms, 3×3×3 k-mesh, bands at 4 k-points): 54 s on 32 vCPUs (AMD EPYC).", "HSE06 single point, 3 runs (48 atoms, 4 k-points, cell with vacuum): 65 s to 2.1 min each on 16 vCPUs (AMD EPYC), summing to 4.7 min.", "Together these used 12 vCPU-hours.", "These runs were for 3 cuts of its faces together."]}}